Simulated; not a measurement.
{"formula": "LaRhPdP2", "space_group": "P4/nmm", "property": "relaxed structure and formation energy", "method": {"name": "r²SCAN", "program": "dft", "known_error": "On compounds other than oxides and halides in our tests, it missed measured formation enthalpies by 0.06 eV per atom and volumes by 1.6% on average. Its competing phases and elements may have used any of our builds. Put on one zero, their energies agreed within 0.13 meV per atom in nine of ten, but about one magnetic run in fifty ended in another state."}, "notes": ["The hull is built from a list of measured and predicted phases of these elements, in the same method. Most of those were relaxed by a learned potential and then loosely by DFT, which in a few left the potential's cell as it was.", "In our tests the cohesive energies of 22 transition metals missed by 0.4 eV per atom on average, and a compound carries its elements' errors in proportion.", "The states at the Fermi level are averaged over about 0.1 eV.", "A label such as P1 counts that element's sites, in the structure's order.", "The calculation leaves out spin–orbit coupling, which is strong on Rh, and can change or remove the moments, and with them the order and any gap.", "r²SCAN can give a metal moments that are too large, or that the real one lacks, and can choose the wrong order."], "caution": "Some of these results are doubtful; see the notes after them.", "values": {"formation_energy_eV_per_atom": -1.105, "energy_above_hull_meV_per_atom": 102, "cohesive_energy_eV_per_atom": 5.15, "band_gap_eV": 0.0, "states_at_fermi_level_per_eV_per_atom": 0.29, "unenhanced_sommerfeld_coefficient_mJ_per_K2_per_mol_of_atoms": 0.68, "density_g_per_cm3": 7.78, "volume_Å3_per_atom": 17.51, "magnetic_order": "antiferromagnetic", "kind_of_order_is_decided_in_this_method": false, "net_moment_μB_per_formula_unit": 0.0, "dimensions_of_bonding": 3, "is_polar": false, "nearest_neighbours_Å": {"Pd–P": 2.42, "Rh–P": 2.46, "La–P": 3.2}, "neighbours": {"La": "8 P (4 at 3.20 and 4 at 3.24 Å), 5 Pd (4 at 3.24 and 1 at 3.54 Å) and 4 Rh at 3.26 Å [1 more P at 3.71 Å]", "Pd": "5 P (4 at 2.42 and 1 at 2.46 Å) and 5 La (4 at 3.24 and 1 at 3.54 Å) [distorted PdP₅ square pyramid]", "Rh": "4 P at 2.46 Å, 4 Rh at 3.00 Å and 4 La at 3.26 Å [RhP₄ tetrahedron, angles 105 to 119°]", "P1": "4 Pd at 2.42 Å and 4 La at 3.20 Å", "P2": "4 Rh at 2.46 Å, 1 Pd at 2.46 Å and 4 La at 3.24 Å"}, "shortest_distances_of_other_pairs_Å": {"Pd–Pd": 3.79}, "lowest_mixture_of_other_formulas": [{"formula": "La2Pd4P3", "space_group": "I-4m2", "share_of_atoms": 0.45, "formation_energy_eV_per_atom": -1.188, "structure_is_by_analogy": true}, {"formula": "Rh2P", "space_group": "Fm-3m", "share_of_atoms": 0.25, "formation_energy_eV_per_atom": -0.844, "structure_is_from": "the Materials Project"}, {"formula": "LaP", "space_group": "Fm-3m", "share_of_atoms": 0.2, "formation_energy_eV_per_atom": -1.823, "structure_is_from": "the Materials Project"}, {"formula": "RhP2", "space_group": "P2_1/c", "share_of_atoms": 0.1, "formation_energy_eV_per_atom": -0.741, "structure_is_from": "the Materials Project"}], "energy_above_that_mixture_meV_per_atom": 80}, "structure": {"origin_choice": 2, "cell": {"a": 4.244, "c": 9.721}, "sites": [["La", "2c", 0.25, 0.25, 0.2543], ["Pd", "2c", 0.25, 0.25, 0.6189], ["Rh", "2a", 0.75, 0.25, 0], ["P", "2b", 0.75, 0.25, 0.5], ["P", "2c", 0.25, 0.25, 0.8722]], "relaxed_in": "r²SCAN", "before_relaxation": {"source": "a guess, made by putting other elements into a known structure and scaling its cell", "space_group": "P4/nmm", "origin_choice": 2, "cell": {"a": 4.262, "c": 9.69}, "sites": [["La", "2c", 0.25, 0.25, 0.2465], ["Pd", "2c", 0.25, 0.25, 0.6182], ["Rh", "2a", 0.75, 0.25, 0], ["P", "2b", 0.75, 0.25, 0.5], ["P", "2c", 0.25, 0.25, 0.8617]]}}, "notes_on_the_results": {"notes": ["DFT reaches this structure both by itself and after a learned potential has taken the relaxation's first steps. No distortion of lower symmetry was looked for, except any that an order of spins or orbitals brings, so the crystal may be unstable against one.", "Through its 8 P, La shares faces with 4 La and 5 Pd, edges with 4 La and 4 Rh, and corners with 4 La, 4 Pd and 8 Rh. Through its 5 P, Pd shares faces with 5 La, edges with 4 Pd, and corners with 4 La, 4 Pd (Pd–P–Pd 123°) and 4 Rh. Through its 4 P, Rh shares edges with 4 La and 4 Rh, and corners with 8 La, 4 Pd and 4 Rh (Rh–P–Rh 119°).", "The formation energy is relative to double hcp La, fcc Rh, fcc Pd (ferromagnetic in r²SCAN, unlike the real metal; the moments lower that metal by about 10 meV per Pd atom) and black P (measured enthalpies usually start from red P or else from white P, which lies higher).", "The crystal lies 102 meV per atom above another structure of this formula, one built by analogy with a form of LaRhPdAs₂, in space group P4/nmm too but with its atoms arranged differently. That structure has a formation energy of −1.207 eV per atom and 17.5 Å³ per atom, and is listed with 10 atoms in its primitive cell. On its own mesh of k-points, that structure's gap is zero in r²SCAN.", "The magnetic order is undecided, since the lowest states are too close to rank with confidence.", "Its electrons could fill whole bands, but these overlap the next by at least 1.08 eV."]}, "run_times": {"relaxation_and_ground_state": ["The learned potential PET-MAD, first guess at the structure, which DFT may not use (10 atoms): 10 s on 4 vCPUs (Intel Xeon).", "r²SCAN single point, 10 runs: from 13 s (10 atoms, 192 k-points, light settings) to 51 s (10 atoms, 486 k-points, spin-polarised) on 4 vCPUs (Intel Xeon), summing to 3.9 min.", "r²SCAN single point, 5 runs (spin-polarised): from 6 s (10 atoms, 512 k-points) to 26 s (20 atoms, 100 k-points, light settings) on 16 vCPUs, summing to 70 s.", "r²SCAN relaxation, 5 runs (spin-polarised): from 6 s (10 atoms, 100 k-points, 5 steps) to 29 s (10 atoms, 512 k-points, 5 steps) on 16 vCPUs, summing to 68 s.", "r²SCAN single point, 2 runs (spin-polarised, light settings): 2.2 min (10 atoms, 192 k-points) and 3.0 min (20 atoms, 98 k-points) on 4 vCPUs (Intel Xeon).", "r²SCAN single point, 2 runs (20 atoms, spin-polarised, light settings): 21 s (128 k-points) and 53 s (96 k-points) on 16 vCPUs.", "r²SCAN single point with band energies (20 atoms, 256 k-points, bands at 77 k-points, spin-polarised): 21 s on 16 vCPUs (AMD EPYC).", "Together these used 99 vCPU-minutes."]}}